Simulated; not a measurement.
{"formula": "C32H40Cl4N2Pd", "space_group": "P-1", "property": "orbital make-up of the electronic states", "method": {"name": "r²SCAN+rVV10, with Löwdin's projections of the states", "program": "our DFT code", "known_error": "In our tests on 61 crystals, our DFT code and VASP agreed within 0.05 eV on a centre and 1 point on a share nine times in ten, but another choice of orbitals often changes a share by 10 to 60% of itself, and typically moves a centre by 0.1 eV, or by 0.3 for an early metal's d and 0.7 for a metal's p."}, "notes": ["Our DFT code projects the states on free atoms' orbitals, made orthogonal by Löwdin's method, and our own script averages over energy, so counts and shares are approximate.", "A shell's centre is the mean energy of the middle 80% of its filled states, over all its element's atoms, and its marks are the means around their 10% and 90% points. Its count includes its share of the bonds, so a formally empty shell has one too.", "What a shell has below the lowest energy that is counted, as in the 2s bands of N, O and F, is left out, so its count can be short.", "Energies are from the valence-band top, and states are counted down to −12 eV. A shell may have gaps between its marks, so its centre is a mean and needn't be a level. Weight in a distant band can pull a mark far out, and the centre too.", "The shares of the highest filled and the lowest empty state are means over any states that are degenerate with them. Those within 0.3 eV can differ, since a flatter band nearby can outweigh that state.", "The rest of the states lies in shells that aren't named, such as most elements' outer s, or in no orbital, as between the atoms. Most metals' empty p shells aren't projected on, so their neighbours' counts and shares take in part of that weight.", "The remaining notes are on the crystal's structure and ground state.", "In a crystal of molecules, the gap in r²SCAN+rVV10 was typically 35 to 45% narrower than by G₀W₀ in our tests."], "values": {"filled_shells": {"N 2p": {"electrons_per_atom": 2.5, "centre_eV": -6.74, "lower_mark_eV": -8.8, "upper_mark_eV": -3.9}, "H 1s": {"electrons_per_atom": 0.7, "centre_eV": -5.84, "lower_mark_eV": -9.6, "upper_mark_eV": -3.3}, "Pd 4d": {"electrons_per_atom": 8.8, "centre_eV": -1.4, "lower_mark_eV": -3.9, "upper_mark_eV": -0.1}, "C 2p": {"electrons_per_atom": 2.9, "centre_eV": -4.99, "lower_mark_eV": -9.2, "upper_mark_eV": -1.3}, "Cl 3p": {"electrons_per_atom": 5.5, "centre_eV": -1.84, "lower_mark_eV": -3.8, "upper_mark_eV": -0.3}}, "shares_within_0.3_eV_of_the_valence_band_top_percent": {"Pd 4d": 53, "Cl 3p": 43, "C 2p": 2, "the rest": 1}, "shares_within_0.3_eV_of_the_conduction_band_bottom_percent": {"Cl 3p": 48, "Pd 4d": 44, "C 2p": 1, "H 1s": 1, "the rest": 6}, "shares_of_the_highest_filled_state_percent": {"Pd 4d": 51, "Cl 3p": 43, "C 2p": 5, "the rest": 1}, "shares_of_the_lowest_empty_state_percent": {"Cl 3p": 47, "Pd 4d": 44, "C 2p": 2, "H 1s": 1, "the rest": 6}}, "structure": {"cell": {"a": 8.571, "b": 9.723, "c": 11.038, "alpha": 64.19, "beta": 82.35, "gamma": 65.24}, "sites": [["N", "2i", 0.2993, 0.3351, 0.9168], ["H", "2i", 0.0359, 0.878, 0.6322], ["H", "2i", 0.0464, 0.39, 0.9787], ["H", "2i", 0.064, 0.5118, 0.8051], ["H", "2i", 0.0772, 0.125, 0.1498], ["H", "2i", 0.0982, 0.2982, 0.8624], ["H", "2i", 0.0977, 0.5795, 0.3847], ["H", "2i", 0.1187, 0.1622, 0.5163], ["H", "2i", 0.177, 0.8168, 0.3136], ["H", "2i", 0.1961, 0.3447, 0.613], ["H", "2i", 0.2579, 0.4776, 0.0265], ["H", "2i", 0.2722, 0.583, 0.8506], ["H", "2i", 0.3377, 0.0841, 0.0168], ["H", "2i", 0.3693, 0.8174, 0.4625], ["H", "2i", 0.3867, 0.2057, 0.4448], ["H", "2i", 0.388, 0.1967, 0.8013], ["H", "2i", 0.4628, 0.4252, 0.955], ["H", "2i", 0.481, 0.5765, 0.6847], ["H", "2i", 0.4651, 0.7282, 0.1743], ["H", "2i", 0.5028, 0.206, 0.2265], ["H", "2i", 0.5071, 0.1304, 0.0464], ["Pd", "1a", 0, 0, 0], ["C", "2i", 0.0802, 0.1438, 0.3361], ["C", "2i", 0.113, 0.3881, 0.8883], ["C", "2i", 0.1439, 0.1461, 0.2129], ["C", "2i", 0.167, 0.1662, 0.4194], ["C", "2i", 0.1764, 0.5807, 0.453], ["C", "2i", 0.2232, 0.7145, 0.4121], ["C", "2i", 0.2323, 0.4496, 0.5797], ["C", "2i", 0.2949, 0.1715, 0.1714], ["C", "2i", 0.3181, 0.1902, 0.3792], ["C", "2i", 0.3305, 0.7142, 0.4962], ["C", "2i", 0.3251, 0.4647, 0.9389], ["C", "2i", 0.3387, 0.4493, 0.6654], ["C", "2i", 0.3679, 0.168, 0.0411], ["C", "2i", 0.3823, 0.1922, 0.2563], ["C", "2i", 0.3904, 0.581, 0.6217], ["C", "2i", 0.4017, 0.3042, 0.7996], ["Cl", "2i", 0.1639, 0.0461, 0.8124], ["Cl", "2i", 0.2054, 0.7282, 0.0945]], "relaxed_in": "r²SCAN+rVV10", "starting_structure": "a measured one from the Crystallography Open Database"}, "ground_state": {"method": "r²SCAN+rVV10", "program": "our DFT code", "energy_above_hull_meV_per_atom": 140, "magnetic_order": "none"}, "run_times": {"this_property": ["Our DFT code, r²SCAN+rVV10 single point with density of states (79 atoms, 36 k-points, 294-point k-mesh for the density of states): 5.2 min on 16 vCPUs (Intel Xeon)."]}}